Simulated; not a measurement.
{"formula": "BaSr2MnS4", "space_group": "Cmcm", "property": "altermagnetism and spin splitting", "method": {"name": "r²SCAN+rVV10", "program": "dft", "known_error": "Its classing of a given order agreed with a second analysis for all 137 antiferromagnets in our tests, so it is as sure as the calculated order and structure."}, "notes": ["The remaining notes are on the crystal's structure and ground state.", "Without a U, the gap in r²SCAN+rVV10 of a compound with moments on an open d shell can be several times too narrow.", "r²SCAN+rVV10 can choose the wrong magnetic order, or give one to a crystal that really has none."], "values": {"is_altermagnet": false, "largest_spin_moment_within_a_sphere_μB": 4.06}, "structure": {"cell": {"a": 4.191, "b": 14.064, "c": 14.505}, "sites": [["Ba", "4c", 0, 0.1114, 0.25], ["Sr", "8f", 0, 0.3685, 0.0507], ["Mn", "4c", 0, 0.8414, 0.25], ["S", "4a", 0, 0, 0], ["S", "4c", 0, 0.4329, 0.25], ["S", "8f", 0, 0.2675, 0.6258]], "relaxed_in": "r²SCAN+rVV10", "starting_structure": "a calculated one from the Alexandria database"}, "ground_state": {"method": "r²SCAN+rVV10", "program": "dft", "energy_above_hull_meV_per_atom": 41, "magnetic_order": "antiferromagnetic"}, "notes_on_the_results": {"notes": ["In the calculated order, spins are opposed in all of the Mn–Mn pairs at 4.19 Å. The real crystal's pattern can be another.", "It isn't an altermagnet, since a translation takes one spin's atoms to the other's, which makes the two spins' bands the same at every k-point. None of the orders that were searched is one."]}}